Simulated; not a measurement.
{"guest": "Ni", "face": "Al₃Sc(111)", "about": "Ni in place of Al, from the face inwards. That bears on whether it gathers at the face of a growing film of Al3Sc, or is buried in it. The face was cut from the crystal with a = 4.09 Å, with Al and Sc outermost.", "method": "Plane-wave PAW DFT in VASP 6.6.1, with its usual datasets at 450 eV. rev-vdW-DF2 made the structures, from the proposals of the learned potential PET-MAD. RPBE, BEEF-vdW and r²SCAN+rVV10 are single points on those, with all lengths scaled to each one's own lattice. The face is an ideal one, in a small cell with no other defect, and energies are electronic unless they say otherwise. The slab is Al54Sc18, 12.0 Å thick with its lowest 24 atoms held, in a cell of 0.87 nm² by 25.3 Å. Its k-mesh is 2×2 shifted for structures and 4×4 shifted for energies, which are extrapolated from a Gaussian smearing of 0.2 eV, and have a dipole correction. The slab's runs have no spin, and each state was tested for a magnet from one start in rev-vdW-DF2. Against rev-vdW-DF2's, lengths are +1.1% in RPBE, +0.1% in BEEF-vdW, -0.3% in r²SCAN+rVV10. The guest is counted from ferromagnetic solid Ni, and the atom that it replaces from solid Al, which needn't be in equilibrium with this compound.", "search": "One Al atom was replaced in each of 3 of its planes. At each site, PET-MAD relaxed 32 starts up to 1.5 Å off the site, and DFT the lowest one or two that stayed within 2.4 Å of it and left the other atoms on theirs. Any structure in which whole planes of the film had slid was set aside, even if lower, since these values are for the unfaulted film. The guest may be lower between the atoms, on top of the face, or where a neighbour has filled the site, none of which is sought here, and nor is any barrier.", "known_errors": ["Our check against measurements, mostly quoted ones, had only lone atoms in pure metals, with no halogen and only two on a lattice site. It added the interstitials' zero-point energies. For the deepest H's energy against the enthalpy of solution in the bulk, in 14 cases (H), rev-vdW-DF2 was off by a mean 0.11 eV (24% of their mean size), and by 21% in the changes between them, which met our mark. The first figure is 42% in RPBE, 52% in BEEF-vdW and 23% in r²SCAN+rVV10. For the face's state against the deepest, beside the enthalpy of segregation, in 15 cases (C, S, Si and H), rev-vdW-DF2 was off by a mean 0.29 eV (23% of their mean size), and by 56% in the changes between them, which missed our mark. The first figure is 25% in RPBE, 25% in BEEF-vdW and 30% in r²SCAN+rVV10. Those on a lattice site were off by 0.70 eV (50%) and 0.75 eV (79%), against measurements that we had marked beforehand as weak.", "In random samples, the differences between a case's states and tops moved by a mean 0.01 eV (1% of their mean size) and at most 0.10 eV, in 174 cases, with two more k-points each way in rev-vdW-DF2. Lone atoms' formation energies then moved by a mean 0.01 eV (1% of their mean size) and at most 0.14 eV, in 171 cases. The Bader charges' grid wasn't tested.", "Our DFT code, a second code with its own datasets, differed on the energies between states and tops by a mean 0.02 eV (1% of their mean size) and at most 0.14 eV, in 122 cases, and in r²SCAN+rVV10 by a mean 0.02 eV (1% of their mean size) and at most 0.15 eV, in 122 cases. It didn't repeat the formation energies.", "On lattice sites, a larger slab moved those differences in rev-vdW-DF2 by a mean 0.11 eV (13% of their mean size) and at most 0.53 eV, in 18 cases, and the formation energies by a mean 0.09 eV (5% of their mean size) and at most 0.59 eV, in 20 cases.", "Between the atoms, a larger slab moved those differences in rev-vdW-DF2 by a mean 0.08 eV (4% of their mean size) and at most 0.37 eV, in 9 cases, and the formation energies by a mean 0.05 eV (4% of their mean size) and at most 0.20 eV, in 9 cases.", "With three times the starts, on the same potential, 1 of 119 states and 1 of 15 tops were new or over 0.05 eV lower."], "sites": [{"site_under_the_outermost_atoms_Å": 0.0, "the_guest_lies": "beside or over the vacancy, rather than in it", "formation_energy_eV": {"rev-vdW-DF2": 0.36, "RPBE": 0.24, "BEEF-vdW": 0.28, "r²SCAN+rVV10": 0.33, "range": "0.12 eV, 40% of their mean size", "signs": "agree"}, "energy_over_that_at_4.9_Å_eV": {"rev-vdW-DF2": 0.33, "RPBE": 0.27, "BEEF-vdW": 0.31, "r²SCAN+rVV10": 0.18, "range": "0.15 eV, 55% of their mean size", "signs": "agree"}, "in_rev-vdW-DF2": {"move_off_the_site_Å": 2.02, "height_over_the_clean_face's_outermost_atoms_Å": -1.06, "nearest_neighbours_Å": {"Al": [2.36, 2.39, 2.39, 2.39, 2.39]}, "bader_charge_e": -2.15, "largest_move_of_a_film_atom_Å": 0.48, "it_and_its_neighbours_Å": "Ni 0.00 0.00 -1.06; Al 0.86 1.48 -2.68; Al -1.78 -0.05 -2.65; Al 0.85 -1.56 -2.65; Al -1.02 1.68 0.29; Al 1.97 -0.05 0.29"}}, {"site_under_the_outermost_atoms_Å": 2.5, "the_guest_lies": "in the site", "formation_energy_eV": {"rev-vdW-DF2": 0.23, "RPBE": 0.15, "BEEF-vdW": 0.15, "r²SCAN+rVV10": 0.34, "range": "0.19 eV, 87% of their mean size", "signs": "agree"}, "energy_over_that_at_4.9_Å_eV": {"rev-vdW-DF2": 0.2, "RPBE": 0.18, "BEEF-vdW": 0.18, "r²SCAN+rVV10": 0.19, "range": "0.02 eV, 11% of their mean size", "signs": "agree"}, "in_rev-vdW-DF2": {"move_off_the_site_Å": 0.09, "height_over_the_clean_face's_outermost_atoms_Å": -2.56, "nearest_neighbours_Å": {"Al": [2.77, 2.77, 2.79, 2.79, 2.8, 2.8, 2.87, 2.87], "Sc": [2.85, 2.92, 2.92, 2.96]}, "bader_charge_e": -1.07, "largest_move_of_a_film_atom_Å": 0.17, "it_and_its_neighbours_Å": "Ni 0.00 0.00 -2.56; Al 1.58 -0.03 -4.84; Al -0.82 1.36 -4.84; Al 2.43 1.37 -2.54; Al -0.03 2.79 -2.54; Al -0.03 -2.80 -2.55; Al -2.41 -1.43 -2.55; Sc 0.81 1.41 -0.22; Al 0.77 -1.43 -0.20; Al -1.63 -0.05 -0.20; Sc 2.50 -1.50 -2.57; Sc -2.55 1.42 -2.57; Sc -0.87 -1.50 -4.96"}}, {"site_under_the_outermost_atoms_Å": 4.9, "the_guest_lies": "in the site", "formation_energy_eV": {"rev-vdW-DF2": 0.03, "RPBE": -0.03, "BEEF-vdW": -0.03, "r²SCAN+rVV10": 0.15, "range": "0.18 eV, of values near zero", "signs": "too near zero to tell"}, "in_rev-vdW-DF2": {"move_off_the_site_Å": 0.06, "height_over_the_clean_face's_outermost_atoms_Å": -4.93, "nearest_neighbours_Å": {"Al": [2.75, 2.75, 2.78, 2.78, 2.81, 2.81, 2.81, 2.81], "Sc": [2.89, 2.93, 2.93, 2.96]}, "bader_charge_e": -1.08, "largest_move_of_a_film_atom_Å": 0.15, "it_and_its_neighbours_Å": "Ni 0.00 0.00 -4.93; Al -0.02 2.75 -4.94; Al 2.39 1.36 -4.94; Al 1.58 -0.03 -7.22; Al -0.82 1.36 -7.22; Al -1.64 -0.02 -2.66; Al -2.42 -1.42 -4.95; Al 0.81 -1.43 -2.66; Al -0.02 -2.81 -4.95; Sc 0.82 1.42 -2.56; Sc 2.52 -1.50 -4.94; Sc -2.56 1.43 -4.94; Sc -0.87 -1.50 -7.34"}}], "run_times": ["rev-vdW-DF2 single points on a crystal at several volumes in VASP, 3 runs (1 to 4 atoms): 356 to 396 s each on 16 vCPUs (AMD EPYC).", "RPBE single points on a crystal at several volumes in VASP, 3 runs (1 to 4 atoms): 19 to 41 s each on 16 vCPUs (AMD EPYC).", "BEEF-vdW single points on a crystal at several volumes in VASP, 3 runs (1 to 4 atoms): 347 to 408 s each on 16 vCPUs (AMD EPYC).", "r²SCAN+rVV10 single points on a crystal at several volumes in VASP, 3 runs (1 to 4 atoms): 100 to 170 s each on 16 vCPUs (AMD EPYC).", "a search with the learned potential PET-MAD, 4 runs (72 atoms): 61 to 77 s each on 16 vCPUs (AMD EPYC).", "rev-vdW-DF2 relaxation of a slab in VASP, with the learned potential PET-MAD choosing the steps, 6 runs (72 atoms): 397 to 513 s each on 16 vCPUs (AMD EPYC, Intel Xeon).", "rev-vdW-DF2 single point on a slab in VASP, with Bader's charges by critic2, 5 runs (72 atoms): 419 to 681 s each on 16 vCPUs (AMD EPYC, Intel Xeon).", "RPBE, BEEF-vdW and r²SCAN+rVV10 single points on a slab in VASP, 4 runs (72 atoms): 2,842 to 3,185 s each on 16 vCPUs (Intel Xeon).", "rev-vdW-DF2 test for spin in VASP, 4 runs (72 atoms): 768 to 3,821 s each on 16 vCPUs (AMD EPYC, Intel Xeon)."]}